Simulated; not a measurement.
{"formula": "NaBa2Nb5O15", "space_group": "P4bm", "property": "lattice thermal conductivity", "of": {"temperature_K": 300}, "method": {"name": "harmonic phonons by finite displacements in r²SCAN", "program": "Our DFT code for the forces and phonopy 4.13 for the interpolation, with our own scripts for the force constants and sums", "known_error": "In our tests of r²SCAN, 11 of 136 crystals with a measured structure had an imaginary mode, and in 7 crystals whose lowest mode was at 20i to 73i cm⁻¹, VASP's lay within 9 cm⁻¹ of it."}, "notes": ["The remaining notes are on the crystal's structure and ground state.", "In a wide-gap oxide of Ti, V, Nb, Ta, Mo or W, the gap in r²SCAN is typically 0 to 15% below the measured edge of absorption, by our tests."], "caution": "Some of these results are doubtful; see the notes after them.", "values": {"conductivity_W_per_m_K": null}, "structure": {"cell": {"a": 12.474, "c": 4.058}, "sites": [["Na", "2a", 0, 0, 0.0049], ["Ba", "4c", 0.1715, 0.6715, 0.0534], ["Nb", "2b", 0.5, 0, 0.5399], ["Nb", "8d", 0.0751, 0.2087, 0.5444], ["O", "2b", 0.5, 0, 0.089], ["O", "4c", 0.2818, 0.7818, 0.5872], ["O", "8d", 0.0063, 0.6566, 0.5958], ["O", "8d", 0.0687, 0.8586, 0.6045], ["O", "8d", 0.0774, 0.2048, 0.0937]], "relaxed_in": "r²SCAN", "starting_structure": "a calculated one from the Materials Project"}, "ground_state": {"method": "r²SCAN", "program": "our DFT code", "energy_above_hull_meV_per_atom": 12, "magnetic_order": "none"}, "notes_on_the_results": {"notes": ["No conductivity was calculated, since the Boltzmann equation needs every phonon to be real.", "There are imaginary modes at 5 of the 6 wavevectors that were calculated. The lowest calculated mode is 79i cm⁻¹ at A. It has 95% of its kinetic energy on O. O moves furthest. So the crystal would distort at 0 K, unless zero-point motion prevents it. Heat can make such a structure stable, which harmonic phonons can't show."]}, "run_times": {"this_property": ["Our DFT code, r²SCAN single point (46 atoms, 32 k-points): 61 s on 4 vCPUs (Intel Xeon).", "Our DFT code, r²SCAN single point, 165 runs: from 18 s (46 atoms, 32 k-points) to 2.0 min (92 atoms, 16 k-points) on 16 vCPUs, summing to 2.9 h.", "Our DFT code, r²SCAN DFPT permittivity and Born charges with their ground state (46 atoms, 16 k-points, further k-points of its own for the field's response): 1.8 min on 4 vCPUs (AMD EPYC 9R45).", "phonopy, phonon spectrum and thermal properties from given force constants (46 atoms): 7 s on 4 vCPUs (AMD EPYC).", "phonopy, phonon density of states from given force constants (46 atoms): 2 s on 4 vCPUs (AMD EPYC).", "Together these used 47 vCPU-hours."]}}